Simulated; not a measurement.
{"fragment": "CH2CH(CH2)O", "formula": "C3H5O", "face": "Rh(211)", "about": "Part of a network of reactions for the thermal atomic layer deposition of Rh on itself. The slab was cut from the crystal at rev-vdW-DF2's lattice (a = 3.811 Å), and is 8.4 Å thick, with its lowest 50% of atoms held. It has (111) terraces three atoms wide, between (100) steps. In rev-vdW-DF2's tests of this slab with Cl, CO and an adatom, a finer k-mesh than the energies' moved an energy of adsorption by up to 0.02 eV (1.3%), a wider cell (where the site was the same) by 0.006 eV (0.4%), and more held layers by 0.03 eV (1.7%), where the percentages are of those energies' mean size. The clean slab has no moment in rev-vdW-DF2, but r²SCAN+rVV10 has a magnetic state that is 2 meV an atom lower, which isn't used.", "method": "Plane-wave PAW DFT. rev-vdW-DF2 made the structures and vibrations, from starts that learned potentials proposed, and r²SCAN+rVV10, optB88-vdW and RPBE are single points on those structures. optB88-vdW is close kin to rev-vdW-DF2, so their agreement shows little, and RPBE has no dispersion, so it binds large fragments too weakly. A star marks what is adsorbed. Each fragment is alone in its cell on a clean face, where a film that grows is crowded and rough. Energies are electronic, with no zero-point energy unless they say so. The slab is Rh72, with its lowest 36 atoms held, in a cell of 1.07 nm² by 25 Å, with a dipole correction. Its k-mesh is 2×2 shifted for structures and 3×3 for energies, which are extrapolated from a Gaussian smearing of 0.2 eV. Each energy had a search for lower electronic states. rev-vdW-DF2's also tested for a magnet, and the other methods have spin only where it found one. Free molecules and solids were relaxed in rev-vdW-DF2 too, in cells and meshes of their own, and each method has one cutoff for them and the slab. Atoms count as bonded within 1.22 times the sum of their covalent radii plus 0.1 Å, and hollows of different stacking aren't told apart. Wavenumbers are with the slab held still, so by the reduced mass the stretch of a bond to one of its atoms is too low, by up to about half where that atom is much the lighter.", "search": "The learned potential PET-MAD relaxed 112 starts, which were made by docking it at random sites. It then tried 64 changes to the lowest. Another learned potential relaxed 144 more starts. DFT relaxed 5 of the proposed structures.", "known_errors": ["Against 9 binding energies of H, O and small molecules on Ru, Rh and Ir, derived from measurements, the mean absolute error was 0.33 eV (29% of the mean size) in rev-vdW-DF2, 0.49 (43%) in r²SCAN+rVV10, 0.33 (29%) in optB88-vdW and 0.29 (25%) in RPBE. In rev-vdW-DF2, all of them were too strong. RPBE's error is mostly that of NH₃ and two alkanes, which it binds too weakly or not at all. In rev-vdW-DF2, 7 differences between them of over 0.2 eV (0.61 on average) were 25% off, and 100% had the right sign. So rev-vdW-DF2 missed our pass mark (0.2 eV and 25%, with differences under 50% off and 85% right in sign). Trends between faces are barely tested. No measured case had a halogen, a precursor or a large ligand, or was on Mo or a compound.", "A random 75 early fragments were searched again, about three times as hard and from another seed. In rev-vdW-DF2 that found a state over 0.1 eV lower (3% of a mean formation energy) in 6 of them, by at most 0.8 eV. The larger ones among them had had about 50 to 65 starts on PET-MAD, where later ones have 112."], "first_starts_that_became_something_else_on_PET-MAD": {"CH2C(CH2)O* + H*": 28, "cyclo[CH(O)CH2CH2]*": 8, "CH2CH2CHO*": 4, "cyclo[CH(CH2)CH2O]*": 2}, "formation_energy_eV": {"reaction": "3 CH4(g) + H2O(g) → CH2CH(CH2)O* + 4.5 H2(g)", "rev-vdW-DF2": 2.74, "r²SCAN+rVV10": 2.89, "optB88-vdW": 2.71, "RPBE": 4.33, "range": "1.62 eV, 51% of their mean size (0.18 eV without RPBE)", "signs": "agree"}, "in_rev-vdW-DF2": {"bonded": "C to 1 Rh (×2); O to 2 Rh", "bonds_to_the_slab_Å": {"C1–Rh(s)": [2.12], "C6–Rh(s)": [2.1], "O9–Rh(s)": [2.03, 2.11]}, "own_bonds_Å": {"C1–H2": 1.1, "C1–H3": 1.1, "C1–C4": 1.52, "C4–H5": 1.11, "C4–C6": 1.51, "C6–H7": 1.1, "C6–H8": 1.1, "C4–O9": 1.48}, "bader_charge_e": -0.62, "bader_charges_e": {"C1": -0.15, "H2": 0.02, "H3": 0.03, "C4": 0.43, "H5": 0.02, "C6": -0.12, "H7": 0.01, "H8": 0.02, "O9": -0.87}, "work_function_eV": {"clean": 5.15, "with_it": 4.84}, "d_band_centre_of_the_bonded_atoms_when_clean_eV": -1.68, "largest_move_of_a_slab_atom_Å": 0.13, "wavenumbers_cm-1": "103 125 190 352 366 398 428 505 629 645 662 791 861 949 971 1015 1065 1111 1230 1253 1364 1386 2850 2921 2928 2984 2998", "poses_and_their_eV_above_it_on_the_structures_mesh": [["C to 1 Rh (×2); O to 2 Rh", 0.0], ["C to 1 Rh (×2); O to 2 Rh", 0.02], ["C to 1 Rh (×2); O to 1 Rh", 0.06], ["C to 2 Rh; H to 1 Rh; C to 1 Rh; O to 2 Rh", 0.16], ["C to 1 Rh (×2); O to 2 Rh", 0.24]], "structure_Å": "C1 0.00 0.00 1.85; H2 -0.18 -1.08 1.77; H3 0.85 0.21 2.52; C4 -1.24 0.81 2.15; H5 -1.43 0.97 3.24; C6 -2.47 0.25 1.46; H7 -3.38 0.81 1.72; H8 -2.61 -0.81 1.70; O9 -0.86 2.13 1.60; Rh(s) 0.28 1.17 0.11; Rh(s) -2.21 0.37 -0.62; Rh(s) -1.88 2.96 0.05"}, "run_times": ["a search for a fragment's poses with the learned potential PET-MAD (81 atoms): 417 s on 16 vCPUs (AMD EPYC).", "relaxations with a learned potential, and not DFT (81 atoms): 31 s on one shared H100.", "rev-vdW-DF2 relaxation of a slab, 6 runs (72 to 81 atoms): 34 to 212 s each on 16 vCPUs (AMD EPYC, Intel Xeon).", "rev-vdW-DF2 single point on a slab, with a search for lower electronic states, 3 runs (72 to 81 atoms): 25 to 1,233 s each on 16 vCPUs (AMD EPYC, Intel Xeon).", "r²SCAN+rVV10 single point on a slab, with a search for lower electronic states, 2 runs (72 to 81 atoms): 122 to 177 s each on 16 vCPUs (AMD EPYC).", "optB88-vdW single point on a slab, with a search for lower electronic states, 2 runs (72 to 81 atoms): 38 to 198 s each on 16 vCPUs (AMD EPYC, Intel Xeon).", "RPBE single point on a slab, with a search for lower electronic states, 2 runs (72 to 81 atoms): 29 to 44 s each on 16 vCPUs (AMD EPYC).", "rev-vdW-DF2 force constants of an adsorbate by finite differences in the DFT code, 2 runs (81 atoms): 486 to 1,949 s each on 16 vCPUs (AMD EPYC, Intel Xeon)."]}